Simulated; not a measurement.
{"material": "amorphous Si₀.₉Ca₀.₁O₁.₉ on Si", "family": "amorphous insulators on silicon, germanium and other cubic channels", "design": {"channel": "Si", "host": "Si", "guest": "Ca", "share": 0.1, "nitrogen": 0}, "what": "one periodic stack of amorphous Si₀.₉Ca₀.₁O₁.₉ and Si(001), with two interfaces", "formula": "Ca4O98Si127", "method": "A stack is periodic, with two abrupt interfaces on Si(001), and has no native oxide, interlayer, hydrogen or fixed charge. The insulator has just enough extra anions to take the electrons of the faces' cut bonds. The insulator was melted and quenched between the faces by the learned potential PET-MAD, with every mass set to 25 u, under restraints that keep the channel whole, its back bonds free of anions, the anions apart and the film unpolarised. Then r²SCAN relaxed it for up to about eight steps at one k-point, with the channel's inner planes held, and lined up the two sides by the potentials at their atoms. The insulator's edges are medians over 6 cells of the glass alone, which PET-MAD quenched and r²SCAN relaxed. They are from PBE0 with 1/ε∞ of exact exchange, in one snapshot of PET-MAD's zero-point and 300 K vibrations. The channel's edges are HSE06's at r²SCAN's lattice, with the valence edge raised as spin–orbit coupling raises r²SCAN's. The code is our DFT code, but for the channel's lattice and spin–orbit shift and the glass's ε∞, which are VASP's.", "check_against_measurements": {"summary": "This method failed its check, against internal photoemission from one group on 12 channels and photoemission from seven groups on silicon. Between channels, a change in the insulator's conduction edge over the channel's valence edge was 0.68 eV off (root mean square), where 0.5 was allowed and predicting no change gives 0.70. A change of insulator was 0.69 eV off for electrons, against 0.64, and 0.87 for holes, against 0.92. Without silica, both were about twice as far off as predicting no change. Against internal photoemission, the conduction edges of insulators other than silica lay 0.5 eV too low on silicon, on average, and 0.5 eV too high on germanium. Barriers for holes were 0.7 eV too high on average, and Al₂O₃'s and HfO₂'s on silicon 0.9 to 2.3 eV too high. Nine of the alloy channels weren't compared, SiGe among them. The channel's gap, which the barrier for electrons subtracts, is unchecked, as are the density, the permittivity and the bonds.", "properties": {}}, "caveats": ["The potential feels no long-range field, and it sets where the ions near the interface end up, and so the interface's dipole. Melting eight pairs again in r²SCAN moved their mean barriers by up to 0.7 eV, and the standard errors leave that out.", "A stack has a gap if r²SCAN gives it over 0.3 eV at its one k-point. The others are averaged in, and the mean is unsound if they are the majority.", "By our own rule, a cell is partly crystallised if its cations' strongest Bragg peak is over half a perfect crystal's. Glassy ones have 0.15 to 0.4 of it, and some lie between.", "The hybrid's gaps of these glasses can miss those of real films by about 2 eV either way. Silica's is 9.9 eV against a measured 8.9 (Afanas'ev and Stesmans, 2000)."], "against_photoemission": "This very pair wasn't compared. In the check's SiO₂ on Si, the insulator's conduction edge over the channel's valence edge is 0.11 eV below the median of 3 series of measurements (whose values span 0.2 eV), and the barrier for holes is 1.13 eV above the median of 5 series of measurements (whose values span 0.5 eV). This design may miss by another amount.", "this_stack": {"electron_barrier_ev": 3.326, "hole_barrier_ev": 4.217, "r2scan_gap_at_one_k_point_ev": 0.05}, "mean_of_all_stacks": {"electron_barrier_ev": 2.688, "hole_barrier_ev": 4.856, "percent_with_a_gap": 70.0}, "partly_crystallised": false, "strongest_bragg_peak_of_the_cations": 0.24, "mean_atom_of_the_channel_faces": {"bonds_to_insulator_anions": 2.062, "bonds_to_insulator_cations": 0.0, "bonds_along_the_face": 0.0, "share_with_under_four_bonds": 0.0}, "largest_force_left_ev_angstrom": 0.113, "quench_ps": 13.8, "structure_from_learned_potential": {"lattice_angstrom": [[10.88, 0.0, 0.0], [0.0, 10.88, 0.0], [0.0, 0.0, 33.779]], "sites_fractional": [["Si", 0.9896, 0.016, 0.3963], ["Si", 0.2084, 0.2108, 0.4057], ["Si", 0.0192, 0.5153, 0.3979], ["Si", 0.2176, 0.7297, 0.4077], ["Si", 0.5313, 0.0056, 0.4015], ["Si", 0.7181, 0.2289, 0.3998], ["Si", 0.5206, 0.5309, 0.4044], ["Si", 0.7444, 0.7283, 0.3967], ["Si", 0.13, 0.3681, 0.363], ["Si", 0.37, 0.1136, 0.3677], ["Si", 0.1137, 0.8675, 0.364], ["Si", 0.3676, 0.6306, 0.3661], ["Si", 0.6105, 0.3754, 0.3635], ["Si", 0.8644, 0.1351, 0.3577], ["Si", 0.635, 0.874, 0.359], ["Si", 0.8774, 0.6163, 0.3578], ["Si", 0.0006, 0.2541, 0.321], ["Si", 0.2459, 0.9938, 0.3243], ["Si", 0.998, 0.7485, 0.3206], ["Si", 0.2539, 0.4989, 0.3236], ["Si", 0.489, 0.2448, 0.3241], ["Si", 0.7509, 0.0009, 0.3193], ["Si", 0.4971, 0.7491, 0.3231], ["Si", 0.7438, 0.492, 0.3217], ["Si", 0.125, 0.125, 0.2818], ["Si", 0.375, 0.375, 0.2818], ["Si", 0.125, 0.625, 0.2818], ["Si", 0.375, 0.875, 0.2818], ["Si", 0.625, 0.125, 0.2818], ["Si", 0.875, 0.375, 0.2818], ["Si", 0.625, 0.625, 0.2818], ["Si", 0.875, 0.875, 0.2818], ["Si", 0.0, 0.0, 0.2416], ["Si", 0.25, 0.25, 0.2416], ["Si", 0.0, 0.5, 0.2416], ["Si", 0.25, 0.75, 0.2416], ["Si", 0.5, 0.0, 0.2416], ["Si", 0.75, 0.25, 0.2416], ["Si", 0.5, 0.5, 0.2416], ["Si", 0.75, 0.75, 0.2416], ["Si", 0.125, 0.375, 0.2013], ["Si", 0.375, 0.125, 0.2013], ["Si", 0.125, 0.875, 0.2013], ["Si", 0.375, 0.625, 0.2013], ["Si", 0.625, 0.375, 0.2013], ["Si", 0.875, 0.125, 0.2013], ["Si", 0.625, 0.875, 0.2013], ["Si", 0.875, 0.625, 0.2013], ["Si", 0.0, 0.25, 0.161], ["Si", 0.25, 0.0, 0.161], ["Si", 0.0, 0.75, 0.161], ["Si", 0.25, 0.5, 0.161], ["Si", 0.5, 0.25, 0.161], ["Si", 0.75, 0.0, 0.161], ["Si", 0.5, 0.75, 0.161], ["Si", 0.75, 0.5, 0.161], ["Si", 0.125, 0.125, 0.1208], ["Si", 0.375, 0.375, 0.1208], ["Si", 0.125, 0.625, 0.1208], ["Si", 0.375, 0.875, 0.1208], ["Si", 0.625, 0.125, 0.1208], ["Si", 0.875, 0.375, 0.1208], ["Si", 0.625, 0.625, 0.1208], ["Si", 0.875, 0.875, 0.1208], ["Si", 0.9974, 0.0017, 0.082], ["Si", 0.2545, 0.2518, 0.0775], ["Si", 0.0025, 0.4981, 0.079], ["Si", 0.2528, 0.7529, 0.0807], ["Si", 0.5012, 0.9978, 0.0788], ["Si", 0.751, 0.2515, 0.0803], ["Si", 0.5032, 0.4976, 0.0789], ["Si", 0.7535, 0.751, 0.0806], ["Si", 0.1338, 0.3839, 0.0357], ["Si", 0.3784, 0.1194, 0.0362], ["Si", 0.118, 0.8759, 0.044], ["Si", 0.3916, 0.6397, 0.0398], ["Si", 0.626, 0.3663, 0.0374], ["Si", 0.8827, 0.1327, 0.0411], ["Si", 0.64, 0.8814, 0.0389], ["Si", 0.8777, 0.628, 0.0399], ["Si", 0.0237, 0.2335, 0.9992], ["Si", 0.2161, 0.0153, 0.002], ["Si", 0.0211, 0.7032, 0.9917], ["Si", 0.2463, 0.5435, 0.0008], ["Si", 0.5346, 0.2124, 0.9956], ["Si", 0.7536, 0.021, 0.9993], ["Si", 0.5411, 0.7421, 0.9969], ["Si", 0.729, 0.5184, 0.0012], ["O", 0.2558, 0.9498, 0.961], ["O", 0.9572, 0.2734, 0.9575], ["O", 0.3049, 0.6106, 0.6397], ["O", 0.2148, 0.9825, 0.8819], ["Ca", 0.2826, 0.8002, 0.5127], ["O", 0.8968, 0.9879, 0.4331], ["O", 0.2427, 0.3575, 0.7756], ["Si", 0.8369, 0.892, 0.4646], ["O", 0.6427, 0.8568, 0.7989], ["O", 0.4439, 0.9598, 0.8199], ["O", 0.381, 0.5826, 0.8885], ["O", 0.7448, 0.0454, 0.8396], ["Ca", 0.3352, 0.3919, 0.51], ["O", 0.236, 0.7538, 0.7165], ["O", 0.2352, 0.4472, 0.5906], ["Si", 0.9888, 0.3501, 0.536], ["Si", 0.1245, 0.1276, 0.7135], ["O", 0.1206, 0.3081, 0.5171], ["O", 0.6188, 0.6162, 0.9935], ["O", 0.0785, 0.6309, 0.7594], ["O", 0.1198, 0.6147, 0.4136], ["Si", 0.1716, 0.6844, 0.6375], ["Si", 0.2822, 0.9061, 0.9168], ["O", 0.7694, 0.1676, 0.6156], ["O", 0.3822, 0.9106, 0.6781], ["Si", 0.6771, 0.0708, 0.7425], ["Si", 0.7632, 0.9388, 0.8068], ["O", 0.6289, 0.6347, 0.4051], ["Si", 0.7034, 0.0913, 0.8838], ["Si", 0.3942, 0.5912, 0.8021], ["O", 0.1863, 0.8281, 0.6451], ["Si", 0.4553, 0.0183, 0.7005], ["Si", 0.5209, 0.832, 0.8249], ["O", 0.1007, 0.1084, 0.4088], ["O", 0.4733, 0.4923, 0.827], ["O", 0.7179, 0.146, 0.5408], ["O", 0.8032, 0.7341, 0.937], ["O", 0.2646, 0.7825, 0.4481], ["O", 0.8385, 0.3291, 0.6628], ["Si", 0.0212, 0.9662, 0.5291], ["Si", 0.1058, 0.6257, 0.808], ["Si", 0.4537, 0.4635, 0.8735], ["O", 0.4373, 0.1417, 0.6739], ["Ca", 0.1342, 0.3905, 0.657], ["Si", 0.4462, 0.0649, 0.7867], ["Si", 0.3574, 0.4901, 0.6167], ["O", 0.5825, 0.1181, 0.7756], ["O", 0.3634, 0.1767, 0.7999], ["O", 0.5789, 0.4214, 0.897], ["O", 0.927, 0.0282, 0.5623], ["Ca", 0.5164, 0.1152, 0.5325], ["O", 0.9524, 0.4545, 0.4363], ["Si", 0.8597, 0.5943, 0.9344], ["Si", 0.9844, 0.8609, 0.8456], ["O", 0.7333, 0.1922, 0.7188], ["Si", 0.457, 0.2883, 0.6746], ["O", 0.504, 0.5035, 0.4544], ["O", 0.087, 0.6225, 0.6738], ["O", 0.9393, 0.8725, 0.8914], ["O", 0.2231, 0.4926, 0.7129], ["O", 0.2503, 0.5982, 0.8131], ["O", 0.1604, 0.1969, 0.8363], ["O", 0.4955, 0.3235, 0.5479], ["O", 0.1384, 0.5482, 0.8919], ["Si", 0.3256, 0.4245, 0.7422], ["Si", 0.9455, 0.2354, 0.9115], ["O", 0.2799, 0.5313, 0.9538], ["O", 0.9321, 0.8806, 0.5004], ["O", 0.0217, 0.4829, 0.555], ["O", 0.0132, 0.8245, 0.9629], ["O", 0.1543, 0.9858, 0.7026], ["Si", 0.2569, 0.609, 0.9135], ["O", 0.4226, 0.9465, 0.9083], ["Si", 0.8353, 0.4106, 0.4615], ["O", 0.4883, 0.26, 0.9521], ["O", 0.1247, 0.1274, 0.9882], ["O", 0.24, 0.5833, 0.5276], ["Si", 0.8511, 0.2184, 0.6937], ["O", 0.222, 0.2452, 0.4529], ["Si", 0.8924, 0.8555, 0.937], ["O", 0.7898, 0.0015, 0.763], ["O", 0.5967, 0.3084, 0.6577], ["O", 0.3874, 0.329, 0.8821], ["Si", 0.8327, 0.1435, 0.5687], ["Si", 0.5488, 0.8716, 0.9109], ["Si", 0.5734, 0.434, 0.5655], ["O", 0.5378, 0.7909, 0.9507], ["O", 0.7704, 0.2958, 0.4396], ["O", 0.0775, 0.0788, 0.4993], ["O", 0.4821, 0.5178, 0.594], ["O", 0.3152, 0.1702, 0.5165], ["O", 0.1618, 0.6686, 0.0006], ["Si", 0.2404, 0.8744, 0.6876], ["Si", 0.1549, 0.6286, 0.7188], ["O", 0.8828, 0.3642, 0.5036], ["Si", 0.012, 0.4927, 0.8737], ["O", 0.2514, 0.759, 0.9141], ["O", 0.7746, 0.4914, 0.9553], ["O", 0.0386, 0.9944, 0.8335], ["O", 0.8115, 0.176, 0.9019], ["Si", 0.1831, 0.182, 0.4972], ["O", 0.5815, 0.1762, 0.8823], ["O", 0.6221, 0.1212, 0.4143], ["O", 0.5533, 0.7922, 0.8696], ["O", 0.0763, 0.7512, 0.8321], ["O", 0.4221, 0.338, 0.7182], ["O", 0.6638, 0.9662, 0.9072], ["O", 0.1832, 0.2271, 0.6856], ["O", 0.3675, 0.37, 0.6454], ["O", 0.6027, 0.9986, 0.7075], ["O", 0.8677, 0.8415, 0.817], ["O", 0.4475, 0.7271, 0.802], ["Si", 0.1519, 0.5497, 0.5633], ["O", 0.8927, 0.5697, 0.8884], ["O", 0.0445, 0.1307, 0.9009], ["O", 0.478, 0.9102, 0.5161], ["O", 0.9709, 0.1476, 0.7033], ["O", 0.829, 0.9685, 0.9604], ["O", 0.9335, 0.2603, 0.5694], ["O", 0.5028, 0.9179, 0.4394], ["O", 0.5828, 0.7171, 0.4813], ["Si", 0.2234, 0.2197, 0.7941], ["O", 0.6442, 0.1144, 0.9834], ["Si", 0.5135, 0.2856, 0.9061], ["O", 0.7422, 0.5252, 0.467], ["O", 0.6934, 0.3956, 0.5933], ["Si", 0.1186, 0.0794, 0.8636], ["Si", 0.565, 0.8673, 0.481], ["O", 0.1427, 0.1472, 0.7604], ["O", 0.8136, 0.7686, 0.4378], ["O", 0.1342, 0.8903, 0.544], ["O", 0.404, 0.5398, 0.7572], ["O", 0.9878, 0.5932, 0.959], ["O", 0.0254, 0.5136, 0.8259], ["O", 0.7017, 0.9303, 0.4808], ["Si", 0.6102, 0.5718, 0.4832], ["O", 0.1137, 0.6558, 0.595], ["Si", 0.7176, 0.3014, 0.6296], ["O", 0.9804, 0.3515, 0.8836], ["O", 0.3915, 0.0205, 0.7438], ["O", 0.6036, 0.5266, 0.5289]]}, "structure_after_r2scan": {"lattice_angstrom": [[10.88, 0.0, 0.0], [0.0, 10.88, 0.0], [0.0, 0.0, 33.779]], "sites_fractional": [["Si", 0.9888, 0.0189, 0.3966], ["Si", 0.2083, 0.2116, 0.4056], ["Si", 0.0209, 0.5187, 0.3983], ["Si", 0.2177, 0.7324, 0.408], ["Si", 0.5332, 0.0061, 0.4026], ["Si", 0.7178, 0.2296, 0.4007], ["Si", 0.5232, 0.5328, 0.4048], ["Si", 0.747, 0.7281, 0.3964], ["Si", 0.1304, 0.37, 0.3634], ["Si", 0.3702, 0.1131, 0.3685], ["Si", 0.1124, 0.8696, 0.3647], ["Si", 0.3679, 0.6319, 0.367], ["Si", 0.611, 0.3755, 0.364], ["Si", 0.8639, 0.1376, 0.358], ["Si", 0.6355, 0.8755, 0.3596], ["Si", 0.879, 0.6164, 0.3574], ["Si", 0.0014, 0.2551, 0.3211], ["Si", 0.2454, 0.9941, 0.3244], ["Si", 0.9991, 0.7499, 0.3205], ["Si", 0.2546, 0.5001, 0.3236], ["Si", 0.4896, 0.2443, 0.3242], ["Si", 0.7519, 0.0017, 0.3194], ["Si", 0.4981, 0.7493, 0.3233], ["Si", 0.7441, 0.4921, 0.3217], ["Si", 0.125, 0.125, 0.2818], ["Si", 0.375, 0.375, 0.2818], ["Si", 0.125, 0.625, 0.2818], ["Si", 0.375, 0.875, 0.2818], ["Si", 0.625, 0.125, 0.2818], ["Si", 0.875, 0.375, 0.2818], ["Si", 0.625, 0.625, 0.2818], ["Si", 0.875, 0.875, 0.2818], ["Si", 0.0, 0.0, 0.2416], ["Si", 0.25, 0.25, 0.2416], ["Si", 0.0, 0.5, 0.2416], ["Si", 0.25, 0.75, 0.2416], ["Si", 0.5, 0.0, 0.2416], ["Si", 0.75, 0.25, 0.2416], ["Si", 0.5, 0.5, 0.2416], ["Si", 0.75, 0.75, 0.2416], ["Si", 0.125, 0.375, 0.2013], ["Si", 0.375, 0.125, 0.2013], ["Si", 0.125, 0.875, 0.2013], ["Si", 0.375, 0.625, 0.2013], ["Si", 0.625, 0.375, 0.2013], ["Si", 0.875, 0.125, 0.2013], ["Si", 0.625, 0.875, 0.2013], ["Si", 0.875, 0.625, 0.2013], ["Si", 0.0, 0.25, 0.161], ["Si", 0.25, 0.0, 0.161], ["Si", 0.0, 0.75, 0.161], ["Si", 0.25, 0.5, 0.161], ["Si", 0.5, 0.25, 0.161], ["Si", 0.75, 0.0, 0.161], ["Si", 0.5, 0.75, 0.161], ["Si", 0.75, 0.5, 0.161], ["Si", 0.125, 0.125, 0.1208], ["Si", 0.375, 0.375, 0.1208], ["Si", 0.125, 0.625, 0.1208], ["Si", 0.375, 0.875, 0.1208], ["Si", 0.625, 0.125, 0.1208], ["Si", 0.875, 0.375, 0.1208], ["Si", 0.625, 0.625, 0.1208], ["Si", 0.875, 0.875, 0.1208], ["Si", 0.9942, 0.0027, 0.082], ["Si", 0.2525, 0.2517, 0.0779], ["Si", 0.001, 0.4964, 0.0799], ["Si", 0.2567, 0.748, 0.0817], ["Si", 0.5, 0.9983, 0.079], ["Si", 0.751, 0.2504, 0.0806], ["Si", 0.5023, 0.4977, 0.0792], ["Si", 0.7503, 0.7525, 0.0808], ["Si", 0.128, 0.3803, 0.0363], ["Si", 0.3767, 0.1212, 0.0367], ["Si", 0.1413, 0.8939, 0.0492], ["Si", 0.389, 0.6368, 0.0394], ["Si", 0.6233, 0.3644, 0.0383], ["Si", 0.8799, 0.131, 0.0405], ["Si", 0.6348, 0.8801, 0.0388], ["Si", 0.8693, 0.621, 0.0422], ["Si", 0.0189, 0.2319, 0.9985], ["Si", 0.2191, 0.0209, 0.0007], ["Si", 0.0026, 0.6893, 0.9938], ["Si", 0.2317, 0.5461, 0.0042], ["Si", 0.531, 0.2143, 0.9973], ["Si", 0.7479, 0.0204, 0.9999], ["Si", 0.5366, 0.7388, 0.9976], ["Si", 0.7243, 0.515, 0.0024], ["O", 0.2524, 0.9445, 0.9613], ["O", 0.9502, 0.2713, 0.9572], ["O", 0.304, 0.5924, 0.6421], ["O", 0.2, 0.9828, 0.8838], ["Ca", 0.2844, 0.8, 0.5129], ["O", 0.8949, 0.9899, 0.433], ["O", 0.2465, 0.3479, 0.7756], ["Si", 0.841, 0.8891, 0.4641], ["O", 0.6396, 0.8454, 0.7973], ["O", 0.4566, 0.9621, 0.8237], ["O", 0.3646, 0.5844, 0.8931], ["O", 0.728, 0.0326, 0.8433], ["Ca", 0.3389, 0.3901, 0.5129], ["O", 0.2394, 0.752, 0.7185], ["O", 0.2399, 0.441, 0.5882], ["Si", 0.9912, 0.3482, 0.5362], ["Si", 0.1218, 0.123, 0.7128], ["O", 0.1241, 0.305, 0.5179], ["O", 0.6158, 0.6139, 0.9948], ["O", 0.073, 0.6359, 0.7594], ["O", 0.1186, 0.6188, 0.4151], ["Si", 0.1791, 0.6766, 0.6382], ["Si", 0.2644, 0.897, 0.9163], ["O", 0.7561, 0.1545, 0.608], ["O", 0.4004, 0.8987, 0.6825], ["Si", 0.692, 0.0867, 0.7443], ["Si", 0.7552, 0.9325, 0.8082], ["O", 0.6317, 0.6366, 0.4065], ["Si", 0.6866, 0.088, 0.8856], ["Si", 0.3832, 0.5899, 0.8028], ["O", 0.2069, 0.8187, 0.6454], ["Si", 0.4669, 0.0138, 0.7038], ["Si", 0.5209, 0.8274, 0.825], ["O", 0.0999, 0.1099, 0.4102], ["O", 0.4611, 0.4977, 0.8308], ["O", 0.7232, 0.1493, 0.5323], ["O", 0.7981, 0.7328, 0.9396], ["O", 0.2655, 0.7861, 0.4483], ["O", 0.8393, 0.3084, 0.6595], ["Si", 0.0246, 0.9653, 0.5275], ["Si", 0.0963, 0.6247, 0.8072], ["Si", 0.4392, 0.4678, 0.8766], ["O", 0.4299, 0.1335, 0.678], ["Ca", 0.0992, 0.3838, 0.663], ["Si", 0.457, 0.0654, 0.7889], ["Si", 0.3567, 0.4753, 0.6171], ["O", 0.5905, 0.1238, 0.7783], ["O", 0.3647, 0.1693, 0.8032], ["O", 0.5648, 0.4257, 0.9003], ["O", 0.9245, 0.0259, 0.5584], ["Ca", 0.522, 0.1152, 0.5325], ["O", 0.9506, 0.4585, 0.4357], ["Si", 0.8517, 0.5928, 0.9339], ["Si", 0.9766, 0.8552, 0.8485], ["O", 0.7558, 0.2058, 0.7256], ["Si", 0.4577, 0.2784, 0.6742], ["O", 0.5052, 0.5019, 0.454], ["O", 0.0877, 0.6262, 0.6748], ["O", 0.9474, 0.8645, 0.8963], ["O", 0.2174, 0.4917, 0.7152], ["O", 0.2392, 0.5933, 0.8143], ["O", 0.1562, 0.1912, 0.8354], ["O", 0.4943, 0.3171, 0.5512], ["O", 0.1237, 0.5352, 0.8916], ["Si", 0.3234, 0.4186, 0.7412], ["Si", 0.9309, 0.2331, 0.911], ["O", 0.2514, 0.536, 0.9567], ["O", 0.9419, 0.8755, 0.4981], ["O", 0.0245, 0.4792, 0.5563], ["O", 0.9971, 0.8242, 0.9728], ["O", 0.1723, 0.9859, 0.7003], ["Si", 0.2335, 0.6052, 0.9146], ["O", 0.4051, 0.9178, 0.9049], ["Si", 0.8364, 0.4117, 0.4617], ["O", 0.4798, 0.2603, 0.9543], ["O", 0.1211, 0.1266, 0.9874], ["O", 0.2405, 0.5851, 0.5274], ["Si", 0.8841, 0.2574, 0.7051], ["O", 0.2244, 0.2484, 0.4525], ["Si", 0.8892, 0.8533, 0.9404], ["O", 0.7923, 0.0024, 0.7677], ["O", 0.5974, 0.2875, 0.6575], ["O", 0.3738, 0.3329, 0.8858], ["Si", 0.8288, 0.1418, 0.564], ["Si", 0.5391, 0.8615, 0.9105], ["Si", 0.5747, 0.4277, 0.5679], ["O", 0.53, 0.785, 0.9515], ["O", 0.7714, 0.2963, 0.4401], ["O", 0.0831, 0.0772, 0.498], ["O", 0.4836, 0.5118, 0.5964], ["O", 0.32, 0.1697, 0.5153], ["O", 0.141, 0.6676, 0.0089], ["Si", 0.2545, 0.87, 0.688], ["Si", 0.1544, 0.6295, 0.7192], ["O", 0.8892, 0.3665, 0.5029], ["Si", 0.9959, 0.4889, 0.8717], ["O", 0.2168, 0.7542, 0.9159], ["O", 0.7709, 0.4896, 0.9565], ["O", 0.0247, 0.9898, 0.8353], ["O", 0.7969, 0.1707, 0.9042], ["Si", 0.187, 0.182, 0.4964], ["O", 0.5693, 0.1797, 0.884], ["O", 0.623, 0.1217, 0.416], ["O", 0.5621, 0.7853, 0.8696], ["O", 0.0682, 0.7469, 0.8339], ["O", 0.4255, 0.3412, 0.7169], ["O", 0.6408, 0.9703, 0.9118], ["O", 0.1859, 0.2345, 0.6907], ["O", 0.3685, 0.3532, 0.6439], ["O", 0.6152, 0.0108, 0.7102], ["O", 0.8529, 0.8336, 0.8239], ["O", 0.4329, 0.7277, 0.8053], ["Si", 0.1553, 0.5459, 0.5633], ["O", 0.8806, 0.5706, 0.888], ["O", 0.0329, 0.1331, 0.8998], ["O", 0.4815, 0.909, 0.5171], ["O", 0.9728, 0.1307, 0.7035], ["O", 0.8212, 0.9698, 0.9604], ["O", 0.9317, 0.2567, 0.5679], ["O", 0.5073, 0.9179, 0.4405], ["O", 0.5805, 0.7133, 0.4831], ["Si", 0.2256, 0.2092, 0.7928], ["O", 0.6406, 0.1169, 0.9855], ["Si", 0.5018, 0.2882, 0.9079], ["O", 0.7418, 0.5239, 0.4689], ["O", 0.6936, 0.3888, 0.595], ["Si", 0.1079, 0.0791, 0.8627], ["Si", 0.5679, 0.8643, 0.4821], ["O", 0.1498, 0.1305, 0.7608], ["O", 0.8197, 0.7661, 0.4369], ["O", 0.1362, 0.8907, 0.5444], ["O", 0.3989, 0.5342, 0.7592], ["O", 0.9832, 0.5916, 0.9575], ["O", 0.0117, 0.5136, 0.8247], ["O", 0.707, 0.9208, 0.4822], ["Si", 0.6089, 0.5682, 0.4845], ["O", 0.1198, 0.6506, 0.596], ["Si", 0.7214, 0.2837, 0.6295], ["O", 0.9569, 0.3503, 0.8827], ["O", 0.4053, 0.0103, 0.7477], ["O", 0.5971, 0.5194, 0.5297]]}, "definitions": "The barrier for holes is the channel's valence edge less the insulator's, and that for electrons is the insulator's conduction edge less the channel's. By our own rule, the glass's valence edge passes over one filled level for every 20 anions, which in oxides usually puts it 0.2 to 0.7 eV under the highest, and with nitrogen can put it further. Its conduction edge passes over up to as many empty levels that are spread over fewer than ten atoms.", "run_times": ["r²SCAN and HSE06 on the channel's crystal in our DFT code (8 atoms): 26 s on 16 vCPUs (Intel Xeon).", "melt, quench and vibrations of the glass with PET-MAD, 6 runs (116 atoms): 1,632 to 4,626 s each on 4 vCPUs (AMD EPYC, Intel Xeon).", "r²SCAN relaxation of the glass in our DFT code, 6 runs (116 atoms): 121 to 606 s each on 16 vCPUs (AMD EPYC, Intel Xeon).", "levels of the glass in our DFT code, once with HSE06 and twice with dielectric-dependent PBE0, 6 runs (116 atoms): 192 to 542 s each on 16 vCPUs (AMD EPYC, Intel Xeon).", "melt and quench of the insulator on the channel with PET-MAD, 10 runs (229 atoms): 772 to 1,442 s each on 16 vCPUs (AMD EPYC, Intel Xeon).", "r²SCAN relaxation of the stack in our DFT code, 10 runs (229 atoms): 102 to 323 s each on 16 vCPUs (AMD EPYC, Intel Xeon)."]}